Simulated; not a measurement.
{"formula": "SnP2Se3S3", "space_group": "R3", "property": "quasiparticle band gap", "method": {"name": "G₀W₀ from r²SCAN, without phonons or spin–orbit coupling, but for the values that name the coupling", "program": "dft", "known_error": "In our tests on 16 semiconductors with heavy atoms, none an oxide, G₀W₀ from r²SCAN missed the measured band gap by 0.2 eV on average without spin–orbit coupling, and by 0.13 with it."}, "notes": ["For the gap with spin–orbit coupling, each band edge is moved as the coupling moves it in r²SCAN.", "The DFT code gives the quasiparticle levels, and our own scripts extrapolate them in plane waves and k-points and interpolate them onto a denser mesh of k-points.", "Coordinates of k are in the reciprocal axes of the conventional cell."], "structure": {"cell": {"a": 6.201, "c": 19.851}, "sites": [["Sn", "3a", 0, 0, 0], ["P", "3a", 0, 0, 0.2784], ["P", "3a", 0, 0, 0.3908], ["Se", "9b", 0.002, 0.3275, 0.7542], ["S", "9b", 0.0284, 0.6873, 0.917]], "relaxed_in": "r²SCAN+rVV10", "starting_structure": "a calculated one, made by putting other elements into a structure from the Materials Project or the Crystallography Open Database and relaxing it with the learned potential PET-OMat"}, "values": {"band_gap_eV": 1.72, "gap_type": "indirect", "valence_top_at": "near k = (0.31, 0.34, 0.51)", "conduction_bottom_at": "Γ", "least_direct_gap_eV": 1.9, "least_direct_gap_at": "Γ", "numerical_error_eV": 0.05, "quasiparticle_weight_at_valence_top": 0.74, "quasiparticle_weight_at_conduction_bottom": 0.77, "gap_between_the_same_states_in_r²SCAN_eV": 1.04, "gap_between_the_same_states_with_bare_exchange_eV": 6.6, "band_gap_with_spin_orbit_eV": 1.72, "least_direct_gap_with_spin_orbit_eV": 1.81}, "ground_state": {"method": "r²SCAN+rVV10", "program": "dft", "energy_above_hull_meV_per_atom": 8, "band_gap_eV": 1.02, "band_gap_with_spin_orbit_eV": 1.02, "magnetic_order": "none"}, "notes_on_the_results": {"notes": ["G₀W₀ starts from r²SCAN without rVV10, whose gap on this structure is 1.04 eV.", "On 64 k-points, with the screening and the empty bands cut off at 100 eV, G₀W₀'s gap is an unconverged 1.71 eV. Extrapolating the mesh, from 32 and 64 points, changes that by 0.00 eV. Extrapolating the basis, by runs with harder PAW files and cutoffs of up to 260 eV on a coarser mesh, and by a remainder that is fitted to higher cutoffs in small cells, changes it by 0.00 eV. An edge lies between the mesh's points, where the correction is interpolated. The numerical error is about ±0.05 eV, mostly from the basis.", "Spin–orbit coupling changes r²SCAN's gap by under 0.02 eV."]}, "run_times": {"this_property": ["G₀W₀@r²SCAN quasiparticle energies with their ground state, 4 runs (9 atoms): from 13 s (4 k-points, 545 bands, 100 eV screening cutoff) to 56 s (32 k-points, 545 bands, 100 eV screening cutoff) on 4 vCPUs (Intel Xeon), summing to 1.9 min.", "G₀W₀@r²SCAN quasiparticle energies with their ground state, 2 runs (9 atoms): 29 s (4 k-points, 2,147 bands, 260 eV screening cutoff) and 70 s (4×4×4 k-mesh, 545 bands, 100 eV screening cutoff) on 16 vCPUs.", "r²SCAN+rVV10 single point with band energies, 2 runs (9 atoms, 50 k-points): 4 s (bands at 2 k-points) and 14 s (bands at 10 k-points) on 4 vCPUs.", "r²SCAN single point, 2 runs (9 atoms): 9 s (50 k-points) and 16 s (196 k-points) on 4 vCPUs (AMD EPYC).", "r²SCAN single point with band energies, 3 runs (9 atoms, 50 k-points): from 10 s (bands at 15 k-points) to 20 s (bands at 64 k-points) on 4 vCPUs (AMD EPYC), summing to 42 s.", "r²SCAN+SOC single point with band energies (9 atoms, 50 k-points, with a search for the band edges over many further k-points): 19 s on 4 vCPUs (AMD EPYC 9R45).", "r²SCAN single point with band energies (9 atoms, 50 k-points, bands at 2 k-points): 20 s on 4 vCPUs (AMD EPYC 7R43).", "Together these used 42 vCPU-minutes."]}}